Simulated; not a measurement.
{"subject": "A step of wet etching: the Si–N bond of Si(NH₂)₃–NHSiH₃, attacked in water by water, helped by NH₃, with 3 further water molecules", "context": "The cluster is a free molecule that stands for one site of silicon nitride, with no lattice to hold it. The etchant is met in ammonia and the SC-1 clean. Clusters and etchants are crossed systematically, so this needn't be a workable etch, and one step's rate isn't a film's etch rate.", "cluster_smiles": "N[Si:1](N)(N)[NH:2][SiH3]", "etchant_smiles": "[OH2:3].N", "numbered_atoms": "1 is the centre, 2 leaves it, and 3 or an atom like it attacks. Protons on N, O, S and halogens are free to move, so the names are of the starting forms.", "total_charge": 0, "method": {"search": "A learned potential (OrbMol-v2), with a correction for the solvent that we fitted to DFT, searched at random for the complexes, intermediates and saddles, with protons passing directly or by way of the other molecules. It kept only paths on which the named etchant breaks the named bond, though a water may bind the centre too, and which leave the cluster's other bonds whole. So an attack by another of the molecules, on another bond or on a capping group may be faster. Most of that search ran on a quicker network that we taught to copy the potential, which then refined the lowest. All structures are closed shells, so no path by way of radicals, or of the solid's own electrons and holes, was searched.", "structures_and_vibrations": "B3LYP-D4 in PySCF, in a C-PCM continuum of water with SMD's radii (but at least 2 Å for metals), then converged the lowest candidates, followed each saddle downhill to both its ends by relaxations in short steps, and gave the vibrations, by differences of its forces. Its basis is def2-SVP on H to F, and def2-TZVP on heavier atoms without the main groups' f functions, with diffuse functions on N, chalcogens and halogens. Every structure, vibration and energy here is from DFT or beyond. ", "energies": "Final energies are single points by PySCF, in the def2-TZVPD basis with density fitting, in SMD's continuum of water at 25 °C, with SMD18's radii for Br and I and at least 2 Å for each metal. Elements past Kr have def2's scalar-relativistic core potentials, and there is no other relativity, no spin–orbit coupling and no counterpoise correction. The second continuum is C-PCM, with 1.2 times the van der Waals radii (1.32 Å for H, and at least 2.4 Å for metals) and no surface tensions. The values in a vacuum are on the same structures. There most ions with two or more negative charges don't bind their last electrons, which only the basis holds in. CCSD(T) is a composite estimate of its basis limit in a vacuum, with ωB97M-V's solvation energy added: Hartree–Fock in quadruple zeta, MP2's correlation extrapolated from triple and quadruple zeta (both by PySCF), and Psi4's DLPNO-CCSD(T) less its local MP2 in triple zeta, with its normal cut-offs, but for a tight one on pairs and looser ones on triples. The bases are jun-cc-pV(n+d)Z for H, B to F and Al to Cl, cc-pwCVnZ for the d block, and aug-cc-pwCVnZ less its highest diffuse shell for the heavier p block, with core potentials from Cu on. The d block's outer cores and the heavier p block's d shells are correlated, and other cores are frozen. On 14 small reactions of ours, the local approximation was 0.014 eV (0.6% of their mean size) from canonical CCSD(T) on average, and at most 0.04 eV (3%), and bound every complex a little too weakly.", "charges_and_bond_orders": "Charges, Wiberg's bond orders (both in intrinsic atomic orbitals) and frontier levels are ωB97M-V's in SMD. Atoms are numbered by their lines in that point's own structure, and angles are in degrees.", "free_energies": "A free energy adds to each method's energy the zero-point and thermal terms of a rigid rotor and harmonic oscillator, with Grimme's free-rotor entropy for soft modes, at 1 mol/L. Each state is the lowest arrangement that was found for it, with no symmetry number or entropy of conformers, so values are for one bond. Changes of conformer and of hydrogen bonds, the moves of protons away from an intermediate's centre or within the reactants' and products' complexes, and a metal's uptake of water are all taken to be fast.", "barriers_and_rates": "The barrier is the largest rise in free energy along the path, from the separate reactants, their complex, or any intermediate that is reached before that rise's top. B3LYP-D4, with estimated thermal terms, judges which minima off the path are so reached. But where such a minimum seemed deep enough to raise the barrier, and its way in lay within about 30 kJ/mol of that top, ωB97M-V at 25 °C settles it for all methods. Every method's barrier is along the path that is lowest by ωB97M-V, which needn't be its own lowest. Rates are Eyring's, with no tunnelling or recrossing. The continuum is that of pure water at 25 °C at every temperature, which is a rough stand-in for a hot or concentrated bath, and its own entropy is counted in the energy. Bringing molecules together costs a gas's entropy here, so a barrier from the separate reactants probably grows too fast with temperature, by roughly 15 kJ/mol in 100 K, and these rates give no reliable activation energy."}, "known_errors": "These calculations missed their check against measurements, in every method. On 31 measured rates of molecules in water, ωB97M-V's barriers are 13 kJ/mol (17%) off on average, which is over a hundredfold in rate. It orders 49 of 53 clearly different pairs of molecules' rates rightly, but its differences are about as far off as the measured ones are large. Against 19 etch rates of Si, Ge and their compounds, each taken as one site's barrier, it's 27 kJ/mol (30%) off, and orders only 16 of 21 clear pairs rightly, so it doesn't predict selectivities. Its 22 activation energies are 30 kJ/mol (51%) too low on average. No molecule tested an oxidation, fluoride's attack on Si, or any bond of Si or Ge but Si–O, and nothing tested HfO₂, ZrO₂, a low-k film or any III–V compound but AlN. For Si–N bonds, ωB97M-V's barriers are 38 kJ/mol (40%) too low on average against six etch rates of silicon nitride, and they wrongly make it faster than silica in dilute HF. Water's own path also runs in such a bath, so a barrier above water's doesn't mean that this etchant slows the step. In our own tests, three new searches in place of the one, with an earlier and less thorough way of following them up, moved 102 barriers by 4 kJ/mol (6%) on average, 13 of them by over 10, and by at most 26. Converging and vibrating the structures again in a triple-zeta basis on every atom moved 21 smaller cases' barriers by 1.2 kJ/mol (1.4%) on average, and by at most 4. The forces leave out the grid's response. Adding it, on a finer grid, moved 34 structures' free energies by 0.3 kJ/mol on average (0.4% of a typical barrier), and by at most 3.", "separate_reactants": {"about": "The zero of every level is the cluster alone at 1 mol/L, and the etchant together with its waters at 1 mol/L, each in the continuum.", "cluster": {"centre": "Si2", "centre's_charge": 1.74, "centre's_neighbours": [{"atoms": "Si2–N5", "group": "NH(Si), which leaves", "length_ang": 1.733, "bond_order": 0.74, "charge": -1.2, "hydrogen_bonds_accepted": 0}, {"atoms": "Si2–N1", "group": "NH₂", "length_ang": 1.723, "bond_order": 0.79, "charge": -1.05, "hydrogen_bonds_accepted": 0, "angle_from_the_leaving_atom": 103}, {"atoms": "Si2–N3", "group": "NH₂", "length_ang": 1.719, "bond_order": 0.81, "charge": -1.06, "hydrogen_bonds_accepted": 0, "angle_from_the_leaving_atom": 121}, {"atoms": "Si2–N4", "group": "NH₂", "length_ang": 1.72, "bond_order": 0.81, "charge": -1.05, "hydrogen_bonds_accepted": 0, "angle_from_the_leaving_atom": 104}], "highest_filled_eV": -9.282, "lowest_empty_eV": 0.824}, "etchant_with_its_waters": {"molecules": "NH₃ + 4 H₂O", "highest_filled_eV": -10.638, "imaginary_modes_counted_as_real_per_cm": ["34i"]}}, "mechanism": "associative: the centre takes a new group, and the bond breaks afterwards", "lowest_path_found": [{"point": "the reactants' complex", "molecules": "Si₂H₁₀N₄ + NH₃ + 4 H₂O", "free_energy_at_25_C_kJ_per_mol": {"ωB97M-V": 17.7, "PBE0-D3(BJ)": 10.4, "r²SCAN-D4": 11.4, "LC-ωPBE-D3(BJ)": 14.9, "ωB97M-V in C-PCM": 29.9}, "energy_without_thermal_terms_by_ωB97M-V_kJ_per_mol": -45.6, "centre": "Si2", "centre's_charge": 1.75, "centre's_neighbours": [{"atoms": "Si2–N5", "group": "NH(Si), which leaves", "length_ang": 1.721, "bond_order": 0.77, "charge": -1.19, "hydrogen_bonds_accepted": 0}, {"atoms": "Si2–N1", "group": "NH₂", "length_ang": 1.715, "bond_order": 0.82, "charge": -1.04, "hydrogen_bonds_accepted": 0, "angle_from_the_leaving_atom": 104}, {"atoms": "Si2–N3", "group": "NH₂", "length_ang": 1.733, "bond_order": 0.77, "charge": -1.01, "hydrogen_bonds_accepted": 1, "angle_from_the_leaving_atom": 105}, {"atoms": "Si2–N4", "group": "NH₂", "length_ang": 1.737, "bond_order": 0.76, "charge": -1.02, "hydrogen_bonds_accepted": 1, "angle_from_the_leaving_atom": 116}]}, {"point": "saddle 1", "what": "Between the two ends of its descents, Si2–O11 forms and H32 moves from O11 to N8.", "unstable_mode_per_cm": "767i", "that_mode_mostly_changes": ["N8–H32", "O11–H32"], "free_energy_at_25_C_kJ_per_mol": {"ωB97M-V": 69.3, "PBE0-D3(BJ)": 56.1, "r²SCAN-D4": 49.0, "LC-ωPBE-D3(BJ)": 64.4, "ωB97M-V in C-PCM": 76.9}, "energy_without_thermal_terms_by_ωB97M-V_kJ_per_mol": -5.3, "note": "By ωB97M-V, with the thermal terms, it lies under a neighbouring minimum, and so is no barrier from that side.", "centre": "Si2", "centre's_charge": 1.69, "centre's_neighbours": [{"atoms": "Si2–N5", "group": "NH(Si), which leaves", "length_ang": 1.757, "bond_order": 0.73, "charge": -1.18, "hydrogen_bonds_accepted": 0}, {"atoms": "Si2–N1", "group": "NH₂", "length_ang": 1.763, "bond_order": 0.73, "charge": -1.0, "hydrogen_bonds_accepted": 1, "angle_from_the_leaving_atom": 119}, {"atoms": "Si2–N3", "group": "NH₂", "length_ang": 1.83, "bond_order": 0.62, "charge": -0.99, "hydrogen_bonds_accepted": 1, "angle_from_the_leaving_atom": 98}, {"atoms": "Si2–N4", "group": "NH₂", "length_ang": 1.766, "bond_order": 0.73, "charge": -1.0, "hydrogen_bonds_accepted": 1, "angle_from_the_leaving_atom": 119}, {"atoms": "Si2–O11", "group": "OH₂", "length_ang": 2.0, "bond_order": 0.36, "charge": -0.8, "hydrogen_bonds_accepted": 0, "angle_from_the_leaving_atom": 87}], "other_changing_bonds": [{"atoms": "N8–H32", "length_ang": 1.317, "bond_order": 0.41}, {"atoms": "O11–H32", "length_ang": 1.19, "bond_order": 0.45}]}, {"point": "intermediate 1", "what": "an adduct", "molecules": "Si₂H₁₁N₄O⁻ + NH₄⁺ + 3 H₂O", "free_energy_at_25_C_kJ_per_mol": {"ωB97M-V": 69.5, "PBE0-D3(BJ)": 57.1, "r²SCAN-D4": 49.2, "LC-ωPBE-D3(BJ)": 65.6, "ωB97M-V in C-PCM": 76.0}, "energy_without_thermal_terms_by_ωB97M-V_kJ_per_mol": -18.5, "centre": "Si2", "centre's_charge": 1.7, "centre's_neighbours": [{"atoms": "Si2–N5", "group": "NH(Si), which leaves", "length_ang": 1.77, "bond_order": 0.71, "charge": -1.18, "hydrogen_bonds_accepted": 0}, {"atoms": "Si2–N1", "group": "NH₂", "length_ang": 1.779, "bond_order": 0.7, "charge": -0.99, "hydrogen_bonds_accepted": 1, "angle_from_the_leaving_atom": 119}, {"atoms": "Si2–N3", "group": "NH₂", "length_ang": 1.865, "bond_order": 0.59, "charge": -0.98, "hydrogen_bonds_accepted": 1, "angle_from_the_leaving_atom": 95}, {"atoms": "Si2–N4", "group": "NH₂", "length_ang": 1.779, "bond_order": 0.71, "charge": -0.99, "hydrogen_bonds_accepted": 1, "angle_from_the_leaving_atom": 120}, {"atoms": "Si2–O11", "group": "OH", "length_ang": 1.859, "bond_order": 0.46, "charge": -0.89, "hydrogen_bonds_accepted": 1, "angle_from_the_leaving_atom": 89}]}, {"point": "saddle 2", "what": "Between the two ends of its descents, Si2–N5 breaks and H18 moves from N8 to N5.", "unstable_mode_per_cm": "1040i", "that_mode_mostly_changes": ["N5–H18", "N8–H18"], "free_energy_at_25_C_kJ_per_mol": {"ωB97M-V": 69.9, "PBE0-D3(BJ)": 55.2, "r²SCAN-D4": 50.4, "LC-ωPBE-D3(BJ)": 58.2, "ωB97M-V in C-PCM": 88.0}, "energy_without_thermal_terms_by_ωB97M-V_kJ_per_mol": 8.8, "centre": "Si2", "centre's_charge": 1.7, "centre's_neighbours": [{"atoms": "Si2–N5", "group": "NH(Si), which leaves", "length_ang": 1.983, "bond_order": 0.46, "charge": -1.08, "hydrogen_bonds_accepted": 1}, {"atoms": "Si2–N1", "group": "NH₂", "length_ang": 1.77, "bond_order": 0.72, "charge": -0.99, "hydrogen_bonds_accepted": 1, "angle_from_the_leaving_atom": 90}, {"atoms": "Si2–N3", "group": "NH₂", "length_ang": 1.769, "bond_order": 0.72, "charge": -0.99, "hydrogen_bonds_accepted": 1, "angle_from_the_leaving_atom": 88}, {"atoms": "Si2–N4", "group": "NH₂", "length_ang": 1.77, "bond_order": 0.71, "charge": -0.99, "hydrogen_bonds_accepted": 1, "angle_from_the_leaving_atom": 88}, {"atoms": "Si2–O11", "group": "OH", "length_ang": 1.776, "bond_order": 0.56, "charge": -0.97, "hydrogen_bonds_accepted": 0, "angle_from_the_leaving_atom": 177}], "other_changing_bonds": [{"atoms": "N5–H18", "length_ang": 1.372, "bond_order": 0.37}, {"atoms": "N8–H18", "length_ang": 1.25, "bond_order": 0.49}]}, {"point": "the products' complex", "molecules": "SiH₉N₃O₂ + SiH₅N + NH₃ + 2 H₂O", "free_energy_at_25_C_kJ_per_mol": {"ωB97M-V": -31.6, "PBE0-D3(BJ)": -32.0, "r²SCAN-D4": -45.3, "LC-ωPBE-D3(BJ)": -34.4, "ωB97M-V in C-PCM": -17.1}, "energy_without_thermal_terms_by_ωB97M-V_kJ_per_mol": -99.3, "centre": "Si2", "centre's_charge": 1.75, "centre's_neighbours": [{"atoms": "Si2–N5", "group": "NH₂(Si), which leaves", "length_ang": 3.685, "bond_order": 0, "charge": -1.04, "hydrogen_bonds_accepted": 1}, {"atoms": "Si2–N1", "group": "NH₃", "length_ang": 2.035, "bond_order": 0.39, "charge": -0.76, "hydrogen_bonds_accepted": 0}, {"atoms": "Si2–N3", "group": "NH₂", "length_ang": 1.736, "bond_order": 0.78, "charge": -1.05, "hydrogen_bonds_accepted": 0}, {"atoms": "Si2–N4", "group": "NH₃", "length_ang": 1.994, "bond_order": 0.41, "charge": -0.76, "hydrogen_bonds_accepted": 0}, {"atoms": "Si2–O9", "group": "O", "length_ang": 1.614, "bond_order": 0.86, "charge": -1.08, "hydrogen_bonds_accepted": 3}, {"atoms": "Si2–O10", "group": "OH", "length_ang": 1.668, "bond_order": 0.72, "charge": -0.96, "hydrogen_bonds_accepted": 0}], "imaginary_modes_counted_as_real_per_cm": ["40i"]}], "barrier": {"at_25_C_kJ_per_mol": {"ωB97M-V": 69.9, "PBE0-D3(BJ)": 57.1, "r²SCAN-D4": 50.4, "LC-ωPBE-D3(BJ)": 65.6, "ωB97M-V in C-PCM": 88.0}, "range_over_the_methods_kJ_per_mol": 37.6, "that_range_as_percent_of_ωB97M-V's_barrier": 54, "by_ωB97M-V_it_runs": "from the separate reactants to saddle 2", "its_parts_by_ωB97M-V_kJ_per_mol": {"energy_in_a_vacuum": 53.7, "the_continuum": -44.9, "zero_point_energy": 5.4, "thermal_enthalpy": -3.0, "minus_T_times_entropy": 58.8}, "the_same_rise_by_the_structures'_B3LYP-D4_kJ_per_mol": 76.5}, "rates": [{"celsius": 25, "barrier_by_ωB97M-V_kJ_per_mol": 69.9, "log10_of_the_rate_per_second_with_1_mol_per_L_of_etchant": {"ωB97M-V": 0.5, "PBE0-D3(BJ)": 2.8, "r²SCAN-D4": 4.0, "LC-ωPBE-D3(BJ)": 1.3, "ωB97M-V in C-PCM": -2.6}, "log10_of_the_dilute_rate_constant_from_the_separate_reactants_by_ωB97M-V_L_per_mol_s": 0.5}, {"celsius": 80, "barrier_by_ωB97M-V_kJ_per_mol": 82.9, "log10_of_the_rate_per_second_with_1_mol_per_L_of_etchant": {"ωB97M-V": 0.6, "PBE0-D3(BJ)": 2.4, "r²SCAN-D4": 3.6, "LC-ωPBE-D3(BJ)": 1.2, "ωB97M-V in C-PCM": -1.9}}], "net_reaction": {"about": "That bond's reaction with the neutral reagent, between separate molecules in the continuum with no explicit water, each at 1 mol/L but for water, which is pure. Against eight measured equilibria, ωB97M-V's net reactions are 28 kJ/mol (109%) too favourable for the four in which HF replaces a borate's OH, and 6 (47%) off on average for the rest.", "smiles": "N[Si](N)(N)N[SiH3] + O >> N[SiH3] + N[Si](N)(N)O", "free_energy_at_25_C_kJ_per_mol": {"ωB97M-V": -40.0, "PBE0-D3(BJ)": -36.6, "r²SCAN-D4": -42.0, "LC-ωPBE-D3(BJ)": -35.9, "CCSD(T)": -38.2, "ωB97M-V in C-PCM": -43.5}, "energy_without_thermal_terms_by_ωB97M-V_kJ_per_mol": -24.2}, "other_saddles_or_held_points": {"about": "These are the structures' own B3LYP-D4 energies, with no thermal terms, above the reactants' complex. None is on the paths above.", "list": [{"between": ["the products' complex", "an adduct"], "is_a_saddle": true, "energy_kJ_per_mol": 19.3, "changing_bonds_ang": ["Si–N 2.45"]}, {"between": ["an adduct", "an adduct"], "is_a_saddle": true, "energy_kJ_per_mol": 24.2, "changing_bonds_ang": ["N–H 1.25", "O–H 1.27"]}, {"between": ["an adduct", "an adduct"], "is_a_saddle": true, "energy_kJ_per_mol": 26.9, "changing_bonds_ang": ["O–H 1.18", "O–H 1.25"]}, {"between": ["the products' complex", "an adduct"], "is_a_saddle": true, "energy_kJ_per_mol": 33.0, "changing_bonds_ang": ["Si–N 2.46"]}, {"between": ["an adduct", "an adduct"], "is_a_saddle": true, "energy_kJ_per_mol": 35.1, "changing_bonds_ang": ["N–H 1.19", "O–H 1.36"]}, {"between": ["intermediate 1", "an adduct"], "is_a_saddle": true, "energy_kJ_per_mol": 40.1, "changing_bonds_ang": ["N–H 1.32", "O–H 1.21"]}, {"between": ["an adduct", "an adduct"], "is_a_saddle": true, "energy_kJ_per_mol": 43.1, "changing_bonds_ang": ["N–H 1.20", "O–H 1.33"]}, {"between": ["intermediate 1", "an adduct"], "is_a_saddle": true, "energy_kJ_per_mol": 57.3, "changing_bonds_ang": ["N–H 1.38", "N–H 1.25"]}, {"between": ["the reactants' complex", "an adduct"], "is_a_saddle": true, "energy_kJ_per_mol": 72.3, "changing_bonds_ang": ["Si–O 2.58"]}]}, "starts_in_the_search": 10204, "series": ["Si–NHSiH₃, with NH₂ or OH on the centre, in which what changes is the number of OH groups on the centre", "Si–NHSiH₃, with NH₂ or F on the centre, in which what changes is the number of F groups on the centre", "Si–NHSiH₃, with NH₂ or H on the centre, in which what changes is the number of H groups on the centre", "Si–NHSiH₃, with NH₂ or CH₃ on the centre, in which what changes is the number of CH₃ groups on the centre", "Si–NHSiH₃, with NH₂ or SiH₃ on the centre, in which what changes is the number of SiH₃ groups on the centre", "Si–NHSiH₃, with NH₂ or OSiH₃ on the centre, in which what changes is the number of OSiH₃ groups on the centre", "Si(NH₂)–NHSiH₃, with NH₂ or NHSiH₃ on the centre, in which what changes is the number of NHSiH₃ groups on the centre", "Si(NH₂)₃ bound to N, in which what changes is the group that leaves", "Si(NH₂)₃ bound to SiH₃ through a bridge, in which what changes is the bridge", "Si(NH₂)₃–NHSiH₃ with each etchant"], "structures_ang": {"the separate cluster": ["N -0.501 1.489 0.628", "Si 0.413 0.029 0.599", "N 2.025 0.571 0.354", "N 0.536 -1.035 1.945", "N -0.399 -0.903 -0.616", "Si -1.293 -0.331 -1.976", "H -0.137 2.301 1.121", "H -1.515 1.454 0.710", "H 2.795 -0.093 0.399", "H 2.219 1.297 -0.332", "H -0.263 -1.604 2.216", "H 1.068 -0.753 2.766", "H -0.229 -1.908 -0.598", "H -1.598 -1.494 -2.849", "H -0.539 0.672 -2.774", "H -2.581 0.309 -1.592"], "the reactants' complex": ["N 1.254 -3.003 -0.399", "Si 0.157 -1.761 0.042", "N -0.370 -1.508 1.674", "N -1.305 -2.097 -0.834", "N 0.977 -0.309 -0.386", "Si 2.155 -0.077 -1.627", "O -1.868 2.133 -0.569", "N 0.904 1.918 2.361", "O -2.268 0.656 1.767", "O 0.588 3.277 0.005", "O -1.696 0.141 -2.501", "H 0.935 -3.966 -0.474", "H 2.223 -2.972 -0.088", "H -0.908 -2.259 2.108", "H 0.333 -1.182 2.338", "H -1.293 -2.870 -1.499", "H -2.178 -2.120 -0.307", "H 0.618 0.551 0.027", "H 3.449 -0.738 -1.311", "H 2.397 1.384 -1.754", "H 1.712 -0.600 -2.947", "H -2.124 1.173 0.941", "H -0.971 2.528 -0.453", "H 1.618 1.185 2.370", "H 1.087 2.518 3.168", "H 0.005 1.458 2.525", "H -1.776 1.458 -1.282", "H -1.614 -0.083 1.719", "H 1.308 3.031 -0.595", "H 0.777 2.784 0.865", "H -2.548 0.022 -2.946", "H -1.580 -0.674 -1.937"], "saddle 1": ["N 0.695 1.110 0.906", "Si 0.671 -0.060 -0.413", "N -0.079 1.121 -1.591", "N -0.684 -1.184 -0.561", "N 2.154 -0.378 -1.299", "Si 2.609 0.181 -2.858", "O -1.475 0.955 2.689", "N -0.144 -1.748 2.922", "O -2.459 2.170 -0.757", "O -3.022 -0.170 0.640", "O 1.382 -1.302 0.985", "H 1.456 1.007 1.575", "H 0.649 2.086 0.616", "H -0.332 0.736 -2.502", "H 0.473 1.960 -1.774", "H -0.522 -2.150 -0.285", "H -1.145 -1.184 -1.471", "H 2.856 -0.953 -0.837", "H 1.652 -0.210 -3.930", "H 3.930 -0.419 -3.189", "H 2.754 1.661 -2.954", "H -2.162 0.566 2.103", "H -0.700 1.045 2.065", "H 0.355 -1.964 3.788", "H -0.697 -0.891 3.069", "H -0.794 -2.516 2.737", "H -2.949 2.374 -1.567", "H -1.572 1.783 -1.073", "H -3.019 0.681 0.144", "H -2.194 -0.606 0.292", "H 1.645 -2.162 0.625", "H 0.667 -1.538 1.906"], "intermediate 1": ["N 0.715 1.142 0.531", "Si 0.446 -0.056 -0.757", "N -0.308 1.251 -1.852", "N -1.070 -0.986 -0.824", "N 1.778 -0.440 -1.857", "Si 3.220 -1.302 -1.506", "O -1.283 1.161 2.450", "N -0.117 -1.373 2.824", "O -2.441 2.564 -0.906", "O -3.142 0.307 0.557", "O 1.124 -1.301 0.446", "H 1.510 0.950 1.138", "H 0.779 2.109 0.218", "H -0.631 0.875 -2.747", "H 0.370 1.975 -2.103", "H -1.027 -1.969 -0.564", "H -1.599 -0.909 -1.692", "H 1.775 0.050 -2.749", "H 4.010 -0.761 -0.364", "H 4.098 -1.219 -2.710", "H 3.015 -2.752 -1.229", "H -2.069 0.887 1.923", "H -0.568 1.226 1.744", "H 0.537 -1.453 3.609", "H -0.631 -0.462 2.875", "H -0.783 -2.150 2.867", "H -2.106 3.235 -0.294", "H -1.599 2.068 -1.250", "H -3.062 1.163 0.072", "H -2.407 -0.228 0.139", "H 1.058 -2.211 0.124", "H 0.411 -1.389 1.888"], "saddle 2": ["N 1.810 -1.271 -0.108", "Si 0.581 -0.127 -0.667", "N -0.960 -0.719 -1.303", "N 0.878 1.608 -0.483", "N -0.229 -0.127 1.142", "Si -0.979 -1.530 1.865", "O 3.799 0.260 1.127", "N -2.020 1.787 1.165", "O -1.322 2.930 -1.508", "O -0.770 -3.509 -1.538", "O 1.299 -0.035 -2.289", "H 1.579 -1.924 0.638", "H 2.327 -1.769 -0.831", "H 0.484 0.227 1.790", "H -1.817 -0.552 -0.779", "H 0.963 1.984 0.460", "H 1.649 1.966 -1.045", "H -1.168 0.871 1.160", "H -0.204 -2.783 1.666", "H -1.134 -1.319 3.328", "H -2.326 -1.718 1.272", "H -1.136 -0.506 -2.283", "H 3.619 1.176 0.869", "H -1.834 2.447 1.925", "H -1.985 2.299 0.271", "H -2.964 1.414 1.295", "H -0.484 2.480 -1.180", "H -1.117 3.876 -1.507", "H -0.829 -2.518 -1.428", "H -0.069 -3.776 -0.926", "H 3.080 -0.271 0.672", "H 1.277 -0.873 -2.770"], "the products' complex": ["N -2.149 0.403 -0.580", "Si -0.203 -0.164 -0.762", "N -0.729 -1.808 -0.565", "N 1.655 -0.829 -1.046", "N 2.111 -0.882 2.016", "Si 1.453 -2.016 3.132", "O -1.137 0.745 2.683", "N -2.219 1.804 -3.531", "O 0.234 0.782 0.471", "O -0.135 0.459 -2.308", "O 2.299 2.349 0.219", "H -2.506 0.159 0.348", "H -2.231 1.419 -0.657", "H 2.993 -0.430 2.254", "H -0.063 -2.544 -0.350", "H 2.261 -0.059 -1.340", "H 1.743 -1.562 -1.755", "H 1.462 -0.200 1.591", "H 2.471 -3.061 3.414", "H 0.258 -2.639 2.513", "H 1.029 -1.459 4.451", "H -0.620 0.777 1.812", "H 2.043 -1.186 -0.161", "H 3.059 1.822 0.503", "H -2.506 2.661 -3.050", "H -3.068 1.248 -3.662", "H -1.751 1.492 2.638", "H -1.912 2.087 -4.465", "H -0.921 0.936 -2.700", "H -2.792 -0.002 -1.268", "H -1.633 -2.030 -0.157", "H 1.503 1.727 0.313"]}, "run_times": ["search by a learned potential (OrbMol-v2) plus a model of solvation (32 atoms): 925 s on 32 vCPUs (AMD EPYC).", "convergence of saddles, with the descents to their ends, by B3LYP-D4 in C-PCM water, in PySCF, 11 runs (32 atoms): 442 to 798 s each on 8 vCPUs (AMD EPYC, Intel Xeon).", "relaxation of the lowest candidates by B3LYP-D4 in C-PCM water, in PySCF, 4 runs (32 atoms): 458 to 506 s each on 8 vCPUs (AMD EPYC, Intel Xeon).", "vibrations by B3LYP-D4 in C-PCM water, in PySCF, 5 runs (32 atoms): 541 to 937 s each on 32 vCPUs (AMD EPYC, Intel Xeon).", "def2-TZVPD single points in PySCF, in four functionals in SMD water, and in ωB97M-V also in C-PCM and a vacuum, 11 runs (3 to 32 atoms): 18 to 1,591 s each on 4 vCPUs (AMD EPYC, Intel Xeon).", "search by a learned potential (OrbMol-v2) plus a model of solvation, 3 runs (12 to 16 atoms): 99 to 433 s each on 16 vCPUs (AMD EPYC).", "relaxation of the lowest candidates by B3LYP-D4 in C-PCM water, in PySCF, 5 runs (3 to 16 atoms): 17 to 183 s each on 4 vCPUs (AMD EPYC, Intel Xeon).", "vibrations by B3LYP-D4 in C-PCM water, in PySCF (16 atoms): 174 s on 16 vCPUs (Intel Xeon).", "vibrations by B3LYP-D4 in C-PCM water, in PySCF, 4 runs (3 to 16 atoms): 7 to 267 s each on 4 vCPUs (AMD EPYC).", "search by a learned potential (OrbMol-v2) plus a model of solvation, 2 runs (3 to 7 atoms): 10 to 22 s each on 4 vCPUs (AMD EPYC)."]}